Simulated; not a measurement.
{"formula": "Ir2FeSi", "space_group": "Cmcm", "property": "relaxed structure and formation energy", "method": {"name": "r²SCAN", "program": "our DFT code", "known_error": "On magnetic metals in our tests, it missed measured formation enthalpies by 0.08 eV per atom and volumes by 2% on average. Its competing phases and elements may have used any of our builds. Put on one zero, their energies agreed within 0.13 meV per atom in nine of ten, but about one magnetic run in fifty ended in another state."}, "notes": ["A learned potential took the relaxation's first steps, and DFT finished it. No distortion of lower symmetry was looked for, except any that an order of spins or orbitals brings, so the crystal may be unstable against one.", "The values with spin–orbit coupling rest on a further run, with no atom moved and the spins started along c. All the others leave it out. In our tests on six compounds, our DFT code and VASP differed by 0.01 eV per atom on average in the coupling's effect on the formation energy.", "The hull is built from a list of measured and predicted phases of these elements, in the same method. Most of those were relaxed by a learned potential and then loosely by DFT, which in a few left the potential's cell as it was.", "In our tests the cohesive energies of 22 transition metals missed by 0.4 eV per atom on average, and a compound carries its elements' errors in proportion.", "The states at the Fermi level are averaged over about 0.1 eV.", "The formation energy is relative to fcc Ir, ferromagnetic bcc Fe and diamond Si.", "r²SCAN puts the magnetic metals Cr, Fe and Co too low in energy beside many of their compounds, so one that has been made can seem unstable, most of all where that element is among its competing phases. In our tests, the formation energies of CoSb, Co₂P, Zr₂Co, HfCo₂, FeGe, FeSi and Cr₃Si lay about 0.1 to 0.2 eV per atom above measured ones, but those of Pt's alloys with Cr or Fe (CrPt₃, FePt, FePt₃ and Fe₃Pt) lay about as far below.", "r²SCAN can give a metal moments that are too large, or that the real one lacks, and can choose the wrong order."], "caution": "Some of these results are doubtful; see the notes after them.", "values": {"formation_energy_eV_per_atom": -0.396, "energy_above_hull_meV_per_atom": 95, "cohesive_energy_eV_per_atom": 6.29, "band_gap_eV": 0.0, "states_at_fermi_level_per_eV_per_atom": 0.43, "unenhanced_sommerfeld_coefficient_mJ_per_K2_per_mol_of_atoms": 1.02, "density_g_per_cm3": 14.4, "volume_Å3_per_atom": 13.5, "magnetic_order": "ferromagnetic", "kind_of_order_is_decided_in_this_method": false, "net_moment_μB_per_formula_unit": 3.94, "formation_energy_with_spin_orbit_eV_per_atom": -0.375, "band_gap_with_spin_orbit_eV": 0.0, "states_at_fermi_level_with_spin_orbit_per_eV_per_atom": 0.46, "dimensions_of_bonding": 3, "is_polar": false, "nearest_neighbours_Å": {"Ir–Si": 2.4, "Ir–Fe": 2.66}, "neighbours": {"Ir": "3 Si (1 at 2.40 and 2 at 2.45 Å), 4 Fe (2 at 2.66 and 2 at 2.71 Å) and 6 Ir at 2.80 to 3.04 Å", "Fe": "8 Ir (4 at 2.66 and 4 at 2.71 Å), 3 Si (2 at 2.81 and 1 at 2.93 Å) and 2 Fe at 2.86 Å", "Si": "6 Ir (2 at 2.40 and 4 at 2.45 Å), 3 Fe (2 at 2.81 and 1 at 2.93 Å) and 2 Si at 2.86 Å"}, "lowest_mixture_of_other_formulas": [{"formula": "Ir3Si2", "space_group": "P-3m1", "share_of_atoms": 0.625, "formation_energy_eV_per_atom": -0.68, "structure_is_by_analogy": true}, {"formula": "Fe3Ir", "space_group": "P4/mmm", "share_of_atoms": 0.25, "formation_energy_eV_per_atom": -0.164, "structure_is_by_analogy": true}, {"formula": "FeIr", "space_group": "Pm-3m", "share_of_atoms": 0.125, "formation_energy_eV_per_atom": -0.2, "structure_is_by_analogy": true}], "energy_above_that_mixture_meV_per_atom": 95}, "structure": {"cell": {"a": 2.862, "b": 10.69, "c": 7.061}, "sites": [["Ir", "8f", 0, 0.1291, 0.0349], ["Fe", "4c", 0, 0.4747, 0.25], ["Si", "4c", 0, 0.7486, 0.25]], "relaxed_in": "r²SCAN", "before_relaxation": {"source": "a calculated one from the Alexandria database", "space_group": "Cmcm", "cell": {"a": 2.857, "b": 10.639, "c": 7.16}, "sites": [["Ir", "8f", 0, 0.1285, 0.0379], ["Fe", "4c", 0, 0.471, 0.25], ["Si", "4c", 0, 0.7534, 0.25]]}}, "notes_on_the_results": {"notes": ["Another structure of this formula, one built by analogy in space group Fm-3m, lies 114 meV per atom above the crystal.", "The magnetic order is undecided, since the lowest states are too close to rank with confidence."]}, "run_times": {"relaxation_and_ground_state": ["The learned potential PET-OMat, first guess at the structure, which DFT may not use (8 atoms): 8 s on 4 vCPUs (AMD EPYC).", "Our DFT code, r²SCAN single point, 6 runs (8 atoms): from 9 s (288 k-points, light settings) to 24 s (288 k-points, spin-polarised, light settings) on 4 vCPUs (Intel Xeon), summing to 1.8 min.", "Our DFT code, r²SCAN single point, 11 runs (spin-polarised): from 14 s (8 atoms, 864 k-points) to 34 s (16 atoms, 432 k-points) on 16 vCPUs (Intel Xeon), summing to 4.2 min.", "Our DFT code, r²SCAN relaxation, 5 runs (spin-polarised): from 15 s (8 atoms, 432 k-points, 6 steps) to 2.0 min (32 atoms, 96 k-points, 6 steps) on 16 vCPUs (Intel Xeon), summing to 4.1 min.", "Our DFT code, r²SCAN single point with band energies (8 atoms, 864 k-points, bands at 343 k-points, spin-polarised): 31 s on 16 vCPUs (Intel Xeon).", "Our DFT code, r²SCAN single point with density of states (8 atoms, 192 k-points, 1,536-point k-mesh for the density of states, spin-polarised): 11 s on 16 vCPUs (Intel Xeon).", "Our DFT code, r²SCAN+SOC single point with density of states (8 atoms, 192 k-points, 1,536-point k-mesh for the density of states): 97 s on 16 vCPUs (Intel Xeon).", "Together these used 3.0 vCPU-hours."]}}